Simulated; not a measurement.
{"formula": "Ag8SnSe6", "space_group": "Pmn2_1", "property": "relaxed structure and ground state", "method": {"name": "BEEF-vdW", "program": "VASP 6.6.1", "in_general": "The crystal is relaxed with density functional theory in VASP, a plane-wave PAW code, using BEEF-vdW, a nonlocal van der Waals functional that was trained on molecules, solids and surfaces, with spin. DFT starts from a learned potential's guess (PET-MAD or PET-OMat) where that lies near the starting structure, and from the starting structure too where the guess goes far. A few collinear magnetic orders are tried wherever a moment survives, and the relaxation keeps the starting symmetry unless such an order lowers it. All this is at 0 K, for perfectly ordered crystals, without zero-point energy, spin–orbit coupling or a Hubbard U. VASP gives the energies, forces and stresses, and our own optimiser moves the atoms and the cell, with the stress corrected for the finite cutoff."}, "values": {"volume_Å3_per_atom": 24.94, "density_g_per_cm3": 6.46, "formation_energy_eV_per_atom": -0.16, "band_gap_eV": 0.0, "magnetic_order": "none"}, "structure": {"cell": {"a": 8.206, "b": 8.025, "c": 11.361}, "sites": [["Ag", "2a", 0, 0.127, 0], ["Ag", "2a", 0, 0.1985, 0.4292], ["Ag", "4b", 0.2199, 0.6593, 0.099], ["Ag", "4b", 0.2095, 0.6134, 0.8289], ["Ag", "4b", 0.1943, 0.0287, 0.2249], ["Sn", "2a", 0, 0.7476, 0.4791], ["Se", "2a", 0, 0.3057, 0.2094], ["Se", "2a", 0, 0.5045, 0.6285], ["Se", "2a", 0, 0.7915, 0.9643], ["Se", "2a", 0, 1.0046, 0.6143], ["Se", "4b", 0.2418, 0.256, 0.8523]], "relaxed_in": "BEEF-vdW", "starting_structure": "a measured one from the Crystallography Open Database", "before_relaxation": {"space_group": "Pmn2_1", "cell": {"a": 7.917, "b": 7.822, "c": 11.045}, "sites": [["Ag", "2a", 0, 0.1106, 0], ["Ag", "2a", 0, 0.2229, 0.4368], ["Ag", "4b", 0.1839, 0.6562, 0.1106], ["Ag", "4b", 0.2044, 0.6023, 0.8099], ["Ag", "4b", 0.2058, 0.0287, 0.2284], ["Sn", "2a", 0, 0.7501, 0.4726], ["Se", "2a", 0, 0.303, 0.1999], ["Se", "2a", 0, 0.497, 0.6628], ["Se", "2a", 0, 0.784, 0.9569], ["Se", "2a", 0, 0.992, 0.6109], ["Se", "4b", 0.2387, 0.2485, 0.8506]]}}, "measured": ["Measured at an unlisted temperature: a = 7.917 Å, b = 7.822 Å and c = 11.045 Å (Gulay et al., Journal of Alloys and Compounds, 2002; COD 1509989). The relaxed volume is 9.4% larger. In the measured cell, the relaxed fractional coordinates put the farthest atom 0.38 Å from its measured place. One Ag atom's nearest neighbours in the measured crystal include Se at 2.44 Å, and in the relaxed one those two lie 2.98 Å apart."], "notes_on_the_results": {"notes": ["Relaxed Ag₈SnSe₆: space group Pmn2_1, 30 atoms in the primitive cell, 24.94 Å³ per atom, 6.46 g/cm³", "Neighbours: Ag1 has 4 Se (1 at 2.72, 1 at 2.78 and 2 at 2.80 Å) and 2 Ag at 3.11 Å [AgSe₄, with angles of 90, 106, 109 and 130°]. Ag2 has 3 Se (1 at 2.62, 1 at 2.64 and 1 at 3.34 Å, the nearest two 163° apart) and 6 Ag (2 at 3.04, 2 at 3.13 and 2 at 3.21 Å). Ag3 has 5 Se (3 at 2.59 to 2.97 and 2 at 3.55 to 3.59 Å) and 4 Ag at 3.09 to 3.46 Å [1 more Se at 4.29 Å]. Ag4 has 4 Se at 2.71 to 2.98 Å and 5 Ag at 3.04 to 3.46 Å. Ag5 has 3 Se (1 at 2.74, 1 at 2.75 and 1 at 2.82 Å) and 5 Ag at 3.11 to 3.30 Å. Sn has 4 Se (2 at 2.56, 1 at 2.57 and 1 at 2.59 Å) [SnSe₄ tetrahedron, angles 102 to 112°]. Se1 has 6 Ag at 2.64 to 2.82 Å. Se2 has 1 Sn at 2.59 Å and 5 Ag (2 at 2.67, 2 at 2.98 and 1 at 3.34 Å). Se3 has 5 Ag (2 at 2.59, 2 at 2.71 and 1 at 2.72 Å). Se4 has 1 Sn at 2.57 Å and 5 Ag (1 at 2.62, 2 at 2.82 and 2 at 3.55 Å). Se5 has 1 Sn at 2.56 Å and 4 Ag at 2.75 to 2.97 Å. The shortest Ag–Sn distance is 3.66 Å.", "DFT ends in this structure both from the starting structure and from a learned potential's guess.", "Formation energy: −0.160 eV per atom, from fcc Ag (space group Fm-3m), grey Sn (space group Fd-3m) and trigonal Se (space group P3_121).", "Magnetism: no moments. No lower state came from starting with parallel spins.", "Band gap (BEEF-vdW): none, or under 0.05 eV, as the valence and conduction bands touch or nearly do. They are at most 0.04 eV apart, and the search goes no further. The density of states at the Fermi level, averaged over about 0.1 eV, is under 0.02 per eV per atom."]}, "run_times": {"this_calculation": ["The learned potential PET-MAD, first guess at the structure, which DFT may not use (30 atoms): 13 s on 4 vCPUs (AMD EPYC).", "VASP, BEEF-vdW single point, 5 runs (30 atoms): from 4.3 min (8 k-points, spin-polarised, light settings) to 38 min (72 k-points) on 32 vCPUs, summing to 63 min.", "The learned potential PET-OMat, finite-difference Hessian to precondition DFT's relaxation, 3 runs (30 atoms): 9 to 10 s each on 4 vCPUs (Intel Xeon), summing to 29 s.", "VASP, BEEF-vdW relaxation, 3 runs (30 atoms): from 15 min (18 k-points, 3 steps) to 57 min (8 k-points, 22 steps) on 32 vCPUs, summing to 1.9 h.", "VASP, BEEF-vdW single point with band energies (30 atoms, 72 k-points, bands at 175 k-points): 85 min on 32 vCPUs (AMD EPYC).", "Together these used 138 vCPU-hours."]}}